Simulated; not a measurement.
{"material": "amorphous La₀.₉Sc₀.₁O₁.₅ on Ga₂AsP", "family": "amorphous insulators on silicon, germanium and other cubic channels", "design": {"channel": "Ga2AsP", "host": "La", "guest": "Sc", "share": 0.1, "nitrogen": 0}, "what": "one periodic stack of partly crystallised La₀.₉Sc₀.₁O₁.₅ and Ga₂AsP(001), with two interfaces", "formula": "Ga48La40Sc4As20O78P20", "method": "A stack is periodic, with two abrupt interfaces on Ga₂AsP(001), and has no native oxide, interlayer, hydrogen or fixed charge. Both of the channel's faces end in Ga. The insulator has just enough extra anions to take the electrons of the faces' cut bonds. The channel is an unstrained, ordered cell of eight atoms, and not a random alloy. The insulator was melted and quenched between the faces by the learned potential PET-MAD, with every mass set to 25 u, under restraints that keep the channel whole, its back bonds free of anions, the anions apart and the film unpolarised. Then r²SCAN relaxed it for up to about eight steps at one k-point, with the channel's inner planes held, and lined up the two sides by the potentials at their atoms. The insulator's edges are medians over 6 cells of the glass alone, which PET-MAD quenched and r²SCAN relaxed. They are from PBE0 with 1/ε∞ of exact exchange, in one snapshot of PET-MAD's zero-point and 300 K vibrations. The channel's edges are HSE06's at r²SCAN's lattice, with the valence edge raised as spin–orbit coupling raises r²SCAN's. The code is our DFT code, but for the channel's lattice and spin–orbit shift and the glass's ε∞, which are VASP's.", "check_against_measurements": {"summary": "This method failed its check, against internal photoemission from one group on 12 channels and photoemission from seven groups on silicon. Between channels, a change in the insulator's conduction edge over the channel's valence edge was 0.68 eV off (root mean square), where 0.5 was allowed and predicting no change gives 0.70. A change of insulator was 0.69 eV off for electrons, against 0.64, and 0.87 for holes, against 0.92. Without silica, both were about twice as far off as predicting no change. Against internal photoemission, the conduction edges of insulators other than silica lay 0.5 eV too low on silicon, on average, and 0.5 eV too high on germanium. Barriers for holes were 0.7 eV too high on average, and Al₂O₃'s and HfO₂'s on silicon 0.9 to 2.3 eV too high. Nine of the alloy channels weren't compared, SiGe among them. The channel's gap, which the barrier for electrons subtracts, is unchecked, as are the density, the permittivity and the bonds.", "properties": {}}, "caveats": ["The potential feels no long-range field, and it sets where the ions near the interface end up, and so the interface's dipole. Melting eight pairs again in r²SCAN moved their mean barriers by up to 0.7 eV, and the standard errors leave that out.", "A stack has a gap if r²SCAN gives it over 0.3 eV at its one k-point. The others are averaged in, and the mean is unsound if they are the majority.", "By our own rule, a cell is partly crystallised if its cations' strongest Bragg peak is over half a perfect crystal's. Glassy ones have 0.15 to 0.4 of it, and some lie between.", "The hybrid's gaps of these glasses can miss those of real films by about 2 eV either way. Silica's is 9.9 eV against a measured 8.9 (Afanas'ev and Stesmans, 2000)."], "this_stack": {"electron_barrier_ev": 1.394, "hole_barrier_ev": 1.783, "r2scan_gap_at_one_k_point_ev": 1.859}, "mean_of_all_stacks": {"electron_barrier_ev": 1.452, "hole_barrier_ev": 1.725, "percent_with_a_gap": 90.0}, "partly_crystallised": true, "strongest_bragg_peak_of_the_cations": 0.527, "mean_atom_of_the_channel_faces": {"bonds_to_insulator_anions": 1.812, "bonds_to_insulator_cations": 0.0, "bonds_along_the_face": 0.0, "share_with_under_four_bonds": 0.188}, "largest_force_left_ev_angstrom": 0.259, "quench_ps": 14.1, "structure_from_learned_potential": {"lattice_angstrom": [[11.115, 0.0, 0.0], [0.0, 11.115, 0.0], [0.0, 0.0, 32.592]], "sites_fractional": [["Ga", 0.9825, 0.0208, 0.4238], ["Ga", 0.2973, 0.2821, 0.4378], ["Ga", 0.0028, 0.449, 0.419], ["Ga", 0.2583, 0.7961, 0.4289], ["Ga", 0.5056, 0.9611, 0.4286], ["Ga", 0.7472, 0.2891, 0.4288], ["Ga", 0.5008, 0.5156, 0.4215], ["Ga", 0.738, 0.7096, 0.4283], ["P", 0.1476, 0.3518, 0.3829], ["As", 0.3951, 0.128, 0.3919], ["P", 0.1156, 0.8928, 0.3868], ["As", 0.3596, 0.6403, 0.3852], ["P", 0.6222, 0.3877, 0.3817], ["As", 0.856, 0.1409, 0.3836], ["P", 0.6356, 0.8583, 0.3846], ["As", 0.8872, 0.6125, 0.3848], ["Ga", 0.0062, 0.2462, 0.3402], ["Ga", 0.2528, 0.0128, 0.344], ["Ga", 0.004, 0.7517, 0.342], ["Ga", 0.245, 0.5007, 0.3414], ["Ga", 0.5059, 0.2504, 0.342], ["Ga", 0.7428, 0.997, 0.341], ["Ga", 0.5028, 0.7478, 0.3409], ["Ga", 0.7489, 0.5043, 0.3399], ["P", 0.125, 0.125, 0.2984], ["As", 0.375, 0.375, 0.2984], ["P", 0.125, 0.625, 0.2984], ["As", 0.375, 0.875, 0.2984], ["P", 0.625, 0.125, 0.2984], ["As", 0.875, 0.375, 0.2984], ["P", 0.625, 0.625, 0.2984], ["As", 0.875, 0.875, 0.2984], ["Ga", 0.0044, 0.0, 0.2558], ["Ga", 0.2456, 0.25, 0.2558], ["Ga", 0.0044, 0.5, 0.2558], ["Ga", 0.2456, 0.75, 0.2558], ["Ga", 0.5044, 0.0, 0.2558], ["Ga", 0.7456, 0.25, 0.2558], ["Ga", 0.5044, 0.5, 0.2558], ["Ga", 0.7456, 0.75, 0.2558], ["P", 0.125, 0.375, 0.2132], ["As", 0.375, 0.125, 0.2132], ["P", 0.125, 0.875, 0.2132], ["As", 0.375, 0.625, 0.2132], ["P", 0.625, 0.375, 0.2132], ["As", 0.875, 0.125, 0.2132], ["P", 0.625, 0.875, 0.2132], ["As", 0.875, 0.625, 0.2132], ["Ga", 0.0044, 0.25, 0.1705], ["Ga", 0.2456, 0.0, 0.1705], ["Ga", 0.0044, 0.75, 0.1705], ["Ga", 0.2456, 0.5, 0.1705], ["Ga", 0.5044, 0.25, 0.1705], ["Ga", 0.7456, 0.0, 0.1705], ["Ga", 0.5044, 0.75, 0.1705], ["Ga", 0.7456, 0.5, 0.1705], ["P", 0.125, 0.125, 0.1279], ["As", 0.375, 0.375, 0.1279], ["P", 0.125, 0.625, 0.1279], ["As", 0.375, 0.875, 0.1279], ["P", 0.625, 0.125, 0.1279], ["As", 0.875, 0.375, 0.1279], ["P", 0.625, 0.625, 0.1279], ["As", 0.875, 0.875, 0.1279], ["Ga", 0.0102, 0.9953, 0.0857], ["Ga", 0.2521, 0.243, 0.0828], ["Ga", 0.0033, 0.5037, 0.0853], ["Ga", 0.2475, 0.744, 0.0842], ["Ga", 0.503, 0.005, 0.0828], ["Ga", 0.7508, 0.2426, 0.088], ["Ga", 0.5052, 0.5006, 0.0854], ["Ga", 0.7435, 0.7527, 0.0827], ["P", 0.1275, 0.3768, 0.0451], ["As", 0.3724, 0.116, 0.0358], ["P", 0.126, 0.8724, 0.0428], ["As", 0.3816, 0.6206, 0.0401], ["P", 0.627, 0.3633, 0.0485], ["As", 0.88, 0.1227, 0.0447], ["P", 0.63, 0.8877, 0.0386], ["As", 0.8668, 0.6179, 0.0412], ["Ga", 0.9969, 0.2619, 0.0049], ["Ga", 0.2931, 0.9264, 0.9967], ["Ga", 0.0078, 0.7399, 0.0022], ["Ga", 0.2267, 0.5079, 0.0001], ["Ga", 0.5239, 0.2428, 0.0011], ["Ga", 0.7389, 0.0394, 0.9962], ["Ga", 0.4689, 0.7948, 0.0013], ["Ga", 0.7629, 0.4494, 0.0043], ["O", 0.8776, 0.3744, 0.4476], ["Sc", 0.7841, 0.3565, 0.57], ["O", 0.9661, 0.507, 0.7372], ["La", 0.2638, 0.2084, 0.8039], ["O", 0.8009, 0.37, 0.8896], ["O", 0.474, 0.9849, 0.914], ["La", 0.3767, 0.0049, 0.5227], ["La", 0.0296, 0.0421, 0.7197], ["O", 0.6448, 0.1592, 0.973], ["La", 0.8925, 0.5305, 0.502], ["La", 0.9026, 0.1866, 0.6375], ["O", 0.9674, 0.7756, 0.9485], ["La", 0.6495, 0.8681, 0.9161], ["La", 0.5737, 0.1567, 0.6147], ["O", 0.5275, 0.7387, 0.9527], ["O", 0.7775, 0.1758, 0.5763], ["O", 0.4408, 0.6201, 0.7811], ["La", 0.703, 0.704, 0.8145], ["La", 0.3291, 0.9795, 0.7354], ["La", 0.6038, 0.0484, 0.809], ["O", 0.6668, 0.2282, 0.4723], ["O", 0.7475, 0.7149, 0.6759], ["O", 0.0876, 0.1522, 0.5976], ["La", 0.0311, 0.9864, 0.93], ["O", 0.1625, 0.3916, 0.7924], ["La", 0.9974, 0.5257, 0.8116], ["O", 0.3709, 0.4699, 0.5497], ["O", 0.4406, 0.8224, 0.5496], ["O", 0.6049, 0.6203, 0.4507], ["Sc", 0.7934, 0.2008, 0.9121], ["O", 0.8238, 0.622, 0.5889], ["La", 0.8074, 0.357, 0.7312], ["O", 0.6963, 0.2365, 0.7751], ["La", 0.2535, 0.1903, 0.6464], ["O", 0.0291, 0.6809, 0.6608], ["O", 0.712, 0.1868, 0.6789], ["O", 0.4443, 0.3308, 0.7922], ["O", 0.5942, 0.8698, 0.8461], ["O", 0.901, 0.9819, 0.6584], ["O", 0.2208, 0.9084, 0.9473], ["O", 0.5067, 0.631, 0.6401], ["O", 0.7746, 0.4961, 0.7989], ["O", 0.4384, 0.2829, 0.6515], ["O", 0.3682, 0.8972, 0.4521], ["O", 0.6358, 0.4606, 0.708], ["La", 0.5072, 0.2767, 0.7259], ["La", 0.3652, 0.8759, 0.8654], ["La", 0.162, 0.6794, 0.9163], ["O", 0.0849, 0.1849, 0.9654], ["Sc", 0.1984, 0.7269, 0.6801], ["O", 0.9558, 0.1587, 0.8935], ["La", 0.4528, 0.1861, 0.9023], ["O", 0.2544, 0.4793, 0.9453], ["La", 0.074, 0.1867, 0.5261], ["O", 0.1886, 0.7449, 0.4764], ["O", 0.9879, 0.2488, 0.7033], ["O", 0.2599, 0.2617, 0.8744], ["O", 0.7348, 0.6876, 0.8846], ["O", 0.0672, 0.622, 0.5409], ["O", 0.1935, 0.0012, 0.6752], ["O", 0.8879, 0.3642, 0.9772], ["La", 0.1379, 0.9374, 0.6049], ["La", 0.8445, 0.5563, 0.9206], ["O", 0.8127, 0.7433, 0.4787], ["O", 0.4589, 0.3212, 0.9579], ["La", 0.7048, 0.9779, 0.7057], ["O", 0.5793, 0.9519, 0.4804], ["O", 0.6173, 0.9508, 0.6423], ["O", 0.0771, 0.4944, 0.4667], ["O", 0.1736, 0.6471, 0.8083], ["La", 0.1454, 0.4072, 0.7172], ["O", 0.8836, 0.9309, 0.7468], ["La", 0.9129, 0.7201, 0.7215], ["O", 0.1897, 0.4069, 0.6402], ["La", 0.3465, 0.4984, 0.8301], ["O", 0.9601, 0.0346, 0.4791], ["O", 0.9565, 0.3705, 0.5472], ["O", 0.6585, 0.1643, 0.8713], ["La", 0.6592, 0.3605, 0.834], ["O", 0.3771, 0.7992, 0.7039], ["O", 0.4986, 0.4268, 0.8745], ["La", 0.0222, 0.8323, 0.5079], ["O", 0.8601, 0.3961, 0.6282], ["O", 0.2899, 0.2203, 0.7223], ["O", 0.3514, 0.6592, 0.8832], ["O", 0.2469, 0.2279, 0.4887], ["O", 0.6522, 0.8031, 0.7527], ["La", 0.3862, 0.4719, 0.6182], ["O", 0.6809, 0.5149, 0.9616], ["La", 0.4458, 0.8359, 0.6214], ["La", 0.2337, 0.5592, 0.5027], ["O", 0.5319, 0.1494, 0.542], ["O", 0.7124, 0.447, 0.5226], ["O", 0.1236, 0.6309, 0.9869], ["O", 0.1276, 0.8005, 0.7339], ["O", 0.5231, 0.0635, 0.74], ["O", 0.4175, 0.0771, 0.8334], ["O", 0.8075, 0.0077, 0.9451], ["La", 0.4774, 0.5283, 0.9355], ["O", 0.7042, 0.8893, 0.5533], ["O", 0.973, 0.8673, 0.5726], ["O", 0.2509, 0.7607, 0.6226], ["O", 0.26, 0.5834, 0.712], ["O", 0.1313, 0.8687, 0.8727], ["La", 0.8074, 0.8319, 0.6125], ["O", 0.0394, 0.5245, 0.8866], ["O", 0.3087, 0.8587, 0.7938], ["O", 0.1672, 0.9874, 0.5338], ["O", 0.9133, 0.7171, 0.7999], ["O", 0.6047, 0.3744, 0.5938], ["O", 0.4002, 0.4144, 0.4553], ["La", 0.5411, 0.6641, 0.7176], ["La", 0.6981, 0.5331, 0.639], ["La", 0.0197, 0.5407, 0.6055], ["O", 0.146, 0.048, 0.7783], ["La", 0.0748, 0.8591, 0.8064], ["O", 0.3643, 0.0399, 0.6041], ["La", 0.5285, 0.3499, 0.517], ["La", 0.6059, 0.7584, 0.5142], ["Sc", 0.2818, 0.701, 0.7637], ["La", 0.7235, 0.0674, 0.5133], ["La", 0.1018, 0.3216, 0.9115]]}, "structure_after_r2scan": {"lattice_angstrom": [[11.115, 0.0, 0.0], [0.0, 11.115, 0.0], [0.0, 0.0, 32.592]], "sites_fractional": [["Ga", 0.9778, 0.0201, 0.4236], ["Ga", 0.2983, 0.2765, 0.4357], ["Ga", 0.0009, 0.4352, 0.4192], ["Ga", 0.2481, 0.7993, 0.4284], ["Ga", 0.5015, 0.9575, 0.4292], ["Ga", 0.7351, 0.2855, 0.4248], ["Ga", 0.4959, 0.516, 0.4201], ["Ga", 0.7379, 0.6985, 0.4263], ["P", 0.1478, 0.3484, 0.3811], ["As", 0.396, 0.124, 0.3906], ["P", 0.113, 0.8964, 0.3847], ["As", 0.3546, 0.6426, 0.3849], ["P", 0.6171, 0.3913, 0.3788], ["As", 0.8525, 0.1385, 0.3819], ["P", 0.6341, 0.855, 0.3847], ["As", 0.8919, 0.607, 0.3844], ["Ga", 0.0046, 0.2443, 0.34], ["Ga", 0.2524, 0.0132, 0.3437], ["Ga", 0.004, 0.7513, 0.3422], ["Ga", 0.2443, 0.5008, 0.3414], ["Ga", 0.5049, 0.2488, 0.3414], ["Ga", 0.7401, 0.9934, 0.3411], ["Ga", 0.5016, 0.7467, 0.3413], ["Ga", 0.7502, 0.5049, 0.3394], ["P", 0.125, 0.125, 0.2984], ["As", 0.375, 0.375, 0.2984], ["P", 0.125, 0.625, 0.2984], ["As", 0.375, 0.875, 0.2984], ["P", 0.625, 0.125, 0.2984], ["As", 0.875, 0.375, 0.2984], ["P", 0.625, 0.625, 0.2984], ["As", 0.875, 0.875, 0.2984], ["Ga", 0.0044, 0.0, 0.2558], ["Ga", 0.2456, 0.25, 0.2558], ["Ga", 0.0044, 0.5, 0.2558], ["Ga", 0.2456, 0.75, 0.2558], ["Ga", 0.5044, 0.0, 0.2558], ["Ga", 0.7456, 0.25, 0.2558], ["Ga", 0.5044, 0.5, 0.2558], ["Ga", 0.7456, 0.75, 0.2558], ["P", 0.125, 0.375, 0.2132], ["As", 0.375, 0.125, 0.2132], ["P", 0.125, 0.875, 0.2132], ["As", 0.375, 0.625, 0.2132], ["P", 0.625, 0.375, 0.2132], ["As", 0.875, 0.125, 0.2132], ["P", 0.625, 0.875, 0.2132], ["As", 0.875, 0.625, 0.2132], ["Ga", 0.0044, 0.25, 0.1705], ["Ga", 0.2456, 0.0, 0.1705], ["Ga", 0.0044, 0.75, 0.1705], ["Ga", 0.2456, 0.5, 0.1705], ["Ga", 0.5044, 0.25, 0.1705], ["Ga", 0.7456, 0.0, 0.1705], ["Ga", 0.5044, 0.75, 0.1705], ["Ga", 0.7456, 0.5, 0.1705], ["P", 0.125, 0.125, 0.1279], ["As", 0.375, 0.375, 0.1279], ["P", 0.125, 0.625, 0.1279], ["As", 0.375, 0.875, 0.1279], ["P", 0.625, 0.125, 0.1279], ["As", 0.875, 0.375, 0.1279], ["P", 0.625, 0.625, 0.1279], ["As", 0.875, 0.875, 0.1279], ["Ga", 0.0057, 0.9989, 0.0867], ["Ga", 0.2489, 0.2462, 0.0837], ["Ga", 0.0019, 0.5045, 0.0855], ["Ga", 0.2463, 0.7473, 0.0843], ["Ga", 0.502, 0.0024, 0.0842], ["Ga", 0.7476, 0.2452, 0.0879], ["Ga", 0.5057, 0.5005, 0.0856], ["Ga", 0.7471, 0.7494, 0.0838], ["P", 0.1235, 0.3767, 0.0448], ["As", 0.3762, 0.1215, 0.0368], ["P", 0.118, 0.8733, 0.044], ["As", 0.3751, 0.6165, 0.0396], ["P", 0.6256, 0.3653, 0.0475], ["As", 0.8752, 0.1232, 0.0449], ["P", 0.6343, 0.8899, 0.0401], ["As", 0.8669, 0.6169, 0.0404], ["Ga", 0.9922, 0.2597, 0.0046], ["Ga", 0.2436, 0.9839, 0.9991], ["Ga", 0.0045, 0.7399, 0.0006], ["Ga", 0.2148, 0.5062, 0.9977], ["Ga", 0.5248, 0.2484, 0.9987], ["Ga", 0.7372, 0.0421, 0.9952], ["Ga", 0.5097, 0.7565, 0.0066], ["Ga", 0.7624, 0.4513, 0.0024], ["O", 0.8669, 0.367, 0.4438], ["Sc", 0.7609, 0.3827, 0.5726], ["O", 0.9314, 0.4953, 0.7388], ["La", 0.2331, 0.2138, 0.7993], ["O", 0.7741, 0.3666, 0.8905], ["O", 0.4544, 0.9976, 0.9125], ["La", 0.3704, 0.0003, 0.525], ["La", 0.0061, 0.0435, 0.7136], ["O", 0.6464, 0.1644, 0.9718], ["La", 0.8876, 0.5117, 0.502], ["La", 0.9103, 0.2065, 0.6261], ["O", 0.9631, 0.7782, 0.9477], ["La", 0.6313, 0.8867, 0.9136], ["La", 0.5698, 0.1598, 0.6147], ["O", 0.5184, 0.7455, 0.9528], ["O", 0.7557, 0.1897, 0.5761], ["O", 0.417, 0.6226, 0.7883], ["La", 0.6832, 0.7141, 0.8133], ["La", 0.3074, 0.9762, 0.7364], ["La", 0.5747, 0.0601, 0.8084], ["O", 0.6417, 0.2215, 0.4641], ["O", 0.7635, 0.7336, 0.6669], ["O", 0.0937, 0.1596, 0.5921], ["La", 0.0158, 0.987, 0.9283], ["O", 0.1429, 0.4006, 0.7879], ["La", 0.9736, 0.5235, 0.8109], ["O", 0.3551, 0.4662, 0.5458], ["O", 0.4598, 0.8238, 0.5509], ["O", 0.6005, 0.6193, 0.4489], ["Sc", 0.7714, 0.2022, 0.9126], ["O", 0.8031, 0.582, 0.5795], ["La", 0.7909, 0.3335, 0.718], ["O", 0.6785, 0.2391, 0.7716], ["La", 0.2422, 0.1934, 0.6477], ["O", 0.0417, 0.6287, 0.6714], ["O", 0.7093, 0.1732, 0.6766], ["O", 0.428, 0.3285, 0.7932], ["O", 0.5702, 0.8798, 0.8433], ["O", 0.9294, 0.9933, 0.6424], ["O", 0.2168, 0.9304, 0.9494], ["O", 0.4885, 0.6296, 0.6419], ["O", 0.7549, 0.5172, 0.814], ["O", 0.4285, 0.2782, 0.6514], ["O", 0.3639, 0.8922, 0.452], ["O", 0.6165, 0.4585, 0.7061], ["La", 0.4869, 0.2751, 0.7261], ["La", 0.3458, 0.8802, 0.8662], ["La", 0.141, 0.6738, 0.9125], ["O", 0.0842, 0.1729, 0.968], ["Sc", 0.1969, 0.7219, 0.6829], ["O", 0.9395, 0.1628, 0.8947], ["La", 0.4262, 0.1971, 0.8992], ["O", 0.2375, 0.4719, 0.9435], ["La", 0.0793, 0.1877, 0.5225], ["O", 0.1643, 0.741, 0.4717], ["O", 0.9883, 0.248, 0.695], ["O", 0.2376, 0.2821, 0.8704], ["O", 0.7203, 0.7137, 0.8848], ["O", 0.0593, 0.6085, 0.5353], ["O", 0.1822, 0.0006, 0.6765], ["O", 0.8846, 0.3611, 0.9754], ["La", 0.1255, 0.9388, 0.6058], ["La", 0.8147, 0.5592, 0.9139], ["O", 0.8173, 0.7234, 0.4758], ["O", 0.4479, 0.3226, 0.9576], ["La", 0.672, 0.958, 0.7047], ["O", 0.5788, 0.9525, 0.4797], ["O", 0.6108, 0.9502, 0.6357], ["O", 0.0763, 0.4484, 0.4692], ["O", 0.1488, 0.6495, 0.8161], ["La", 0.1173, 0.4281, 0.7113], ["O", 0.857, 0.9247, 0.7363], ["La", 0.9005, 0.7103, 0.721], ["O", 0.183, 0.4061, 0.6388], ["La", 0.3233, 0.4881, 0.8339], ["O", 0.9516, 0.0375, 0.4778], ["O", 0.9414, 0.3625, 0.5542], ["O", 0.6391, 0.1622, 0.8709], ["La", 0.6404, 0.36, 0.8313], ["O", 0.3686, 0.8076, 0.7001], ["O", 0.4829, 0.4237, 0.8758], ["La", 0.0024, 0.8244, 0.5112], ["O", 0.8335, 0.4017, 0.6382], ["O", 0.2769, 0.2198, 0.723], ["O", 0.3361, 0.658, 0.8868], ["O", 0.2582, 0.213, 0.4861], ["O", 0.6326, 0.7784, 0.7461], ["La", 0.3806, 0.4674, 0.6149], ["O", 0.6691, 0.5207, 0.9629], ["La", 0.4291, 0.8342, 0.623], ["La", 0.2263, 0.5552, 0.4982], ["O", 0.5214, 0.1477, 0.5405], ["O", 0.7025, 0.4248, 0.5173], ["O", 0.1303, 0.6425, 0.9864], ["O", 0.1154, 0.7924, 0.7354], ["O", 0.5041, 0.0583, 0.7381], ["O", 0.3855, 0.081, 0.8316], ["O", 0.7966, 0.0046, 0.944], ["La", 0.4599, 0.5302, 0.935], ["O", 0.756, 0.8943, 0.5406], ["O", 0.9848, 0.8034, 0.5805], ["O", 0.2315, 0.7558, 0.6237], ["O", 0.2685, 0.5858, 0.7168], ["O", 0.1149, 0.8744, 0.8741], ["La", 0.8029, 0.8569, 0.6096], ["O", 0.0165, 0.5179, 0.8872], ["O", 0.281, 0.8588, 0.796], ["O", 0.1498, 0.9807, 0.5329], ["O", 0.8968, 0.723, 0.797], ["O", 0.5823, 0.3898, 0.5924], ["O", 0.3938, 0.4131, 0.452], ["La", 0.4951, 0.6401, 0.7209], ["La", 0.6859, 0.5523, 0.6412], ["La", 0.0108, 0.5595, 0.6031], ["O", 0.1137, 0.0494, 0.7754], ["La", 0.0533, 0.865, 0.8069], ["O", 0.3493, 0.0308, 0.6016], ["La", 0.5131, 0.3451, 0.5148], ["La", 0.6199, 0.7649, 0.512], ["Sc", 0.255, 0.6965, 0.7715], ["La", 0.7176, 0.0857, 0.511], ["La", 0.0795, 0.3223, 0.9125]]}, "definitions": "The barrier for holes is the channel's valence edge less the insulator's, and that for electrons is the insulator's conduction edge less the channel's. By our own rule, the glass's valence edge passes over one filled level for every 20 anions, which in oxides usually puts it 0.2 to 0.7 eV under the highest, and with nitrogen can put it further. Its conduction edge passes over up to as many empty levels that are spread over fewer than ten atoms.", "run_times": ["r²SCAN and HSE06 on the channel's crystal in our DFT code (8 atoms): 49 s on 16 vCPUs (AMD EPYC).", "melt, quench and vibrations of the glass with PET-MAD, 6 runs (95 atoms): 1,626 to 1,825 s each on 4 vCPUs (AMD EPYC).", "r²SCAN relaxation of the glass in our DFT code, 6 runs (95 atoms): 167 to 710 s each on 16 vCPUs (AMD EPYC, Intel Xeon).", "levels of the glass in our DFT code, once with HSE06 and twice with dielectric-dependent PBE0, 6 runs (95 atoms): 281 to 521 s each on 16 vCPUs (AMD EPYC).", "melt and quench of the insulator on the channel with PET-MAD, 10 runs (210 atoms): 858 to 1,467 s each on 16 vCPUs (AMD EPYC).", "r²SCAN relaxation of the stack in our DFT code, 10 runs (210 atoms): 253 to 633 s each on 16 vCPUs (AMD EPYC, Intel Xeon)."]}